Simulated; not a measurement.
{"formula": "Hf2MnAl3", "space_group": "R-3m", "property": "magnetic ground state among collinear orders", "method": {"name": "r²SCAN", "program": "dft", "known_error": "On metals of V to Ni other than oxides and halides in our tests, it told rightly whether a magnet has a net moment or is an antiferromagnet in 82 of 96, made strong magnets' net moments 14% too large on average, and gave moments to 13 of 22 that have no magnetic order. Its competing phases and elements may have used any of our builds. Put on one zero, their energies agreed within 0.13 meV per atom in nine of ten, but about one magnetic run in fifty ended in another state."}, "notes": ["The moments are spins alone, and a site's is that within a sphere whose radius is about 0.4 of its atom's shortest bond.", "The values with spin–orbit coupling rest on a further run, with no atom moved and the spins started along c. All the others leave it out.", "Plain r²SCAN's moments in the antiferromagnetic metals that we tested were about right where the measured ones are large, but 1 to 2 μB too high where those are about 2 μB or less. Plain r²SCAN also gives moments, small or large, to many metals that have no magnetic order."], "caution": "Some of these results are doubtful; see the notes after them.", "values": {"magnetic_order": "antiferromagnetic", "kind_of_order_is_decided_in_this_method": true, "net_moment_μB_per_formula_unit": 0.0, "site_moments_μB": {"Hf": [0.23, -0.23, 0.09, -0.09], "Mn": [3.25, -3.25]}, "with_spin_orbit": {"sizes_of_spin_moments_μB": {"Hf": {"from": 0.09, "to": 0.22}, "Mn": 3.24}}, "without_it_on_the_same_k_points": {"sizes_of_spin_moments_μB": {"Hf": {"from": 0.09, "to": 0.23}, "Mn": 3.25}}, "list_of_orders": [{"order": "spins opposed in 1/3 of the Mn–Mn pairs at 5.21 Å, 2/3 at 5.26 Å and 2/3 at 7.40 Å", "energy_meV_per_magnetic_atom": -2.1}, {"order": "the ground state's order (spins opposed in 1/6 of the Mn–Mn pairs at 5.21 Å, 1/3 at 5.26 Å and half at 7.40 Å)", "energy_meV_per_magnetic_atom": -1.7}, {"order": "parallel spins", "energy_meV_per_magnetic_atom": 0}, {"order": "spins opposed in 1/3 of the Mn–Mn pairs at 5.21 Å, 2/3 at 5.26 Å and all at 7.40 Å", "energy_meV_per_magnetic_atom": 18.6}, {"order": "spins opposed in all of the Mn–Mn pairs at 5.21 Å, none at 5.26 Å and all at 7.40 Å", "energy_meV_per_magnetic_atom": 194}]}, "structure": {"cell": {"a": 5.256, "c": 12.74}, "sites": [["Hf", "6c", 0, 0, 0.3729], ["Mn", "3a", 0, 0, 0], ["Al", "9d", 0.5, 0, 0.5]], "relaxed_in": "r²SCAN", "starting_structure": "a calculated one from the Alexandria database"}, "ground_state": {"method": "r²SCAN", "program": "dft", "energy_above_hull_meV_per_atom": 8}, "notes_on_the_results": {"notes": ["By their coarse meshes of k-points, the list's energies can be several meV off.", "The crystal lies 8 meV per atom above another structure of this formula, one from Alexandria in space group P6_3/mmc.", "Spins are opposed in 1/6 of the Mn–Mn pairs at 5.22 Å and in 1/3 at 5.26 Å. The spins form (101) layers 4.3 Å apart, two up and two down.", "This is the lowest state found from six collinear starts. The list's distances and energies, per Mn, are from rougher runs with fewer k-points, on the structure relaxed from parallel spins. With the two compared states relaxed and with the full k-points, this state lies 8.4 meV per Mn below parallel spins. The order that is lowest in the list has no final run to set against this one, so the pattern of the opposed spins is in doubt. The list leaves out further states, from +20 up.", "In its magnetic order, a distortion strains the crystal by up to 0.2% and shifts atoms by up to 0.03 Å, which is averaged out in the structure that is given."]}}